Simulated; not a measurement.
{"material": "amorphous Zr₃₂Ta₂₇Al₂₆Hf₁₅ oxide", "nominal_atomic_percent": {"Al": 8.65, "Hf": 4.99, "O": 66.72, "Ta": 8.99, "Zr": 10.65}, "how_its_cells_were_made": "The learned potential PET-MAD-S 1.6 cooled 6 melts of about 102 atoms (starting temperature 4200 to 4500 K) at 92 to 99 K/ps, with its pressure corrected to DFT's, to 45% of their starting temperature, and then to 300 K in a few ps. VASP, in r²SCAN+rVV10 without spin, then relaxed each glass's atoms and volume at 0 K. Springs kept the hot anions from pairing. So fast a quench leaves more disorder than a real glass has, and the composition may really crystallise or unmix.", "cell": "Number 6 of 6. One cell's values scatter about the glass's.", "atoms_in_the_cell": {"Al": 9, "Hf": 5, "O": 68, "Ta": 9, "Zr": 11}, "structure": {"method": "A learned potential's quench, last relaxed in r²SCAN+rVV10 by our DFT code.", "cubic_cell_side_angstrom": 10.78, "positions_angstrom": {"Al": [[9.95, 6.48, 8.39], [10.07, 7.33, 4.16], [6.72, 2.53, 0.23], [1.81, 10.78, 0.64], [0.07, 8.31, 1.07], [1.49, 4.04, 4.81], [5.59, 5.39, 0.73], [10.58, 1.87, 1.26], [9.92, 10.06, 2.74]], "Hf": [[1.48, 9.64, 4.92], [3.4, 1.33, 5.58], [1.7, 6.94, 6.69], [4.08, 4.75, 7.02], [8.86, 4.6, 10.44]], "O": [[4.03, 2.75, 7.07], [9.74, 0.8, 0.14], [0.04, 3.32, 5.32], [10.65, 1.71, 8.22], [8.84, 5.85, 1.34], [3.18, 7.43, 10.07], [8.16, 2.78, 9.87], [10.16, 10.0, 4.49], [8.27, 9.94, 2.0], [2.62, 0.71, 7.45], [3.92, 6.27, 3.52], [5.73, 5.0, 2.57], [8.77, 3.14, 4.04], [4.45, 10.44, 9.53], [9.42, 8.56, 0.04], [2.61, 5.03, 8.53], [2.15, 8.61, 3.24], [2.93, 3.03, 4.58], [4.79, 0.02, 6.67], [6.91, 2.47, 2.14], [6.88, 9.59, 6.19], [8.82, 7.66, 5.26], [0.54, 9.92, 1.57], [4.99, 4.68, 5.08], [8.71, 0.77, 6.31], [8.49, 10.55, 8.66], [7.69, 0.64, 4.19], [9.89, 8.11, 2.58], [6.87, 9.12, 10.77], [9.95, 3.55, 1.3], [10.07, 1.11, 2.77], [4.03, 4.93, 0.15], [5.62, 5.08, 8.21], [6.4, 6.72, 10.7], [2.22, 5.16, 5.89], [4.83, 8.04, 1.64], [1.31, 10.29, 9.8], [5.49, 8.24, 8.47], [7.48, 5.27, 4.48], [3.92, 3.0, 2.08], [3.28, 10.55, 4.27], [8.75, 7.82, 7.99], [1.56, 1.72, 1.07], [0.11, 9.75, 7.05], [3.29, 9.99, 1.12], [8.5, 3.48, 6.91], [2.61, 8.9, 6.41], [10.62, 5.45, 9.85], [5.37, 1.66, 4.88], [6.56, 1.56, 7.7], [6.99, 7.32, 3.03], [5.09, 2.5, 10.35], [10.19, 5.59, 3.72], [2.78, 2.11, 9.61], [0.92, 7.22, 8.59], [1.17, 0.92, 5.28], [6.98, 4.3, 0.55], [1.02, 6.89, 0.93], [6.21, 6.94, 6.18], [7.07, 0.78, 0.4], [1.84, 4.65, 3.15], [10.43, 5.81, 6.8], [0.73, 7.68, 5.11], [8.37, 5.56, 8.81], [1.68, 4.41, 0.42], [3.74, 6.83, 6.89], [4.94, 8.34, 4.46], [5.37, 10.57, 2.67]], "Ta": [[8.44, 10.3, 10.46], [3.92, 4.38, 3.46], [3.21, 3.15, 0.31], [5.8, 6.53, 4.3], [0.98, 0.23, 8.14], [3.87, 9.17, 2.82], [1.94, 6.05, 9.9], [6.96, 0.57, 2.48], [6.56, 0.7, 5.96]], "Zr": [[8.63, 1.93, 8.09], [4.45, 1.37, 8.63], [9.95, 1.48, 4.78], [9.21, 4.7, 5.58], [7.73, 7.75, 1.27], [8.89, 9.17, 6.5], [7.82, 4.28, 2.75], [0.36, 5.22, 1.87], [6.73, 6.67, 8.24], [4.74, 8.63, 6.55], [4.74, 8.72, 10.44]]}}, "density": {"method": "The volume that VASP's r²SCAN+rVV10 gave after the learned potential's quench.", "known_error": "It was 4% from the measured density (root mean square) in 45 oxide glasses and dense films.", "g_per_cm3": 6.44}, "thermal_conductivity": {"method": "Calculated by the harmonic theory of Allen and Feldman, in r²SCAN+rVV10 without spin, by our plane-wave PAW DFT code. That relaxed the cell's atoms again at its volume, to 0.003 eV/Å, and found its force constants by perturbation theory, at 500 eV and Γ. They were interpolated to 4×4×4 wavevectors, with the long-ranged forces of the Born charges. A mode's diffusivity sums its couplings to the others by the heat flux, and we gave that sum's delta function a Gaussian's standard deviation of 1.2 meV, which is four spacings of the lower half of the modes. The modes have Bose–Einstein statistics, and the structure is frozen at every temperature. Anharmonicity, the long free paths of sound waves, any electrons' heat and a film's interfaces are left out.", "known_error": "It usually reads low, and it failed its check on films. For about 55 bulk oxide glasses at room temperature, it gave a median 0.8 of the measured value, and 0.65 to 1.1 for eight in ten. About a quarter of those were measured as diffusivities, which we multiplied by our own heat capacities. For 19 oxide and nitride films the median was 0.8 too, but that range was 0.5 to 1.6, and it predicted the changes between one laboratory's films no better than assuming none. In–Zn and In–Ga–Zn oxides read 0.45 to 0.75, and no oxide of Hf or Zr could be checked. Other temperatures are nearly unchecked, and the cold values can be much lower still, as Si₃N₄'s was at 100 K.", "at_300_k_w_per_m_k": 0.862, "along_x_y_and_z_at_300_k_w_per_m_k": [0.863, 0.886, 0.836], "by_temperature_w_per_m_k": {"100 K": 0.402, "150 K": 0.573, "200 K": 0.7, "250 K": 0.793, "300 K": 0.862, "400 K": 0.95, "500 K": 1.0, "600 K": 1.03}}, "dielectric_response": {"method": "Perturbation theory in r²SCAN+rVV10 by our DFT code, on a shifted 2×2×2 mesh, with the ions' part from the harmonic modes at Γ. One soft mode can dominate that part in a cell.", "known_error": "These weren't themselves checked against measurements. In 356 oxide cells both constants were a median 2% above those of a method in VASP, whose static constant erred by about 25% against measured oxides. That one was 1.6 to 1.8 times too high for five of nine films with much La or Zr, and only 0.4 to 0.6 of the four highest measured constants, those of Nb₂O₅, SrTa₂O₆, LaLuO₃ and a bismuth borate.", "electronic_dielectric_constant": 4.15, "static_dielectric_constant": 17.4, "mean_born_charges_e": {"Al": 3.01, "Hf": 4.99, "O": -2.35, "Ta": 5.6, "Zr": 5.22}}, "run_times": ["r²SCAN+rVV10 relaxation, perturbation theory with a field and Allen–Feldman sums in our DFT code (102 atoms): 417 s on 16 vCPUs (AMD EPYC)."]}